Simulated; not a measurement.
{"formula": "C32H28N2S4", "space_group": "P-1", "property": "electric field gradients and quadrupole couplings", "method": {"name": "r²SCAN+rVV10", "program": "dft", "known_error": "In our tests on 74 crystals, 83 quadrupole couplings of various elements lay typically 10% from the measured ones, and within 25% four times in five, though small ones can be far off."}, "notes": ["The gradients are for atoms at rest. Vzz is the tensor's principal value of largest size. A coupling is the size of eQVzz/h, for the isotope's tabulated quadrupole moment Q (Stone, IAEA, INDC(NDS)-0833, 2021). A site's number counts its element's sites in the structure's order.", "Our tests had no ²H, and no ¹⁴N in a molecule. Where water or a CH₃, NH₃ or NH₄ group turns, a measured coupling is an average, and can be far smaller.", "The remaining notes are on the crystal's structure and ground state.", "In a crystal of molecules, the gap in r²SCAN+rVV10 was typically 35 to 45% narrower than by G₀W₀ in our tests."], "structure": {"cell": {"a": 6.329, "b": 9.565, "c": 11.847, "alpha": 90.08, "beta": 103.27, "gamma": 106.97}, "sites": [["C", "2i", 0.0109, 0.189, 0.2504], ["C", "2i", 0.0529, 0.4289, 0.3342], ["C", "2i", 0.1397, 0.3355, 0.2813], ["C", "2i", 0.1616, 0.6216, 0.6427], ["C", "2i", 0.1692, 0.1932, 0.5679], ["C", "2i", 0.2041, 0.8615, 0.726], ["C", "2i", 0.2095, 0.2602, 0.6779], ["C", "2i", 0.2564, 0.163, 0.0896], ["C", "2i", 0.2891, 0.7675, 0.6729], ["C", "2i", 0.3389, 0.6915, 0.0087], ["C", "2i", 0.3375, 0.1471, 0.5356], ["C", "2i", 0.3861, 0.0783, 0.0427], ["C", "2i", 0.4111, 0.7637, 0.2754], ["C", "2i", 0.4207, 0.2837, 0.7565], ["C", "2i", 0.4265, 0.8536, 0.003], ["C", "2i", 0.454, 0.8319, 0.3856], ["H", "2i", 0.0061, 0.1763, 0.507], ["H", "2i", 0.0778, 0.2945, 0.704], ["H", "2i", 0.1567, 0.5414, 0.3592], ["H", "2i", 0.1281, 0.1849, 0.0183], ["H", "2i", 0.1751, 0.6632, 0.0319], ["H", "2i", 0.2273, 0.5482, 0.6009], ["H", "2i", 0.2487, 0.7498, 0.2147], ["H", "2i", 0.3048, 0.9749, 0.7497], ["H", "2i", 0.3084, 0.3778, 0.2658], ["H", "2i", 0.3155, 0.6323, 0.9256], ["H", "2i", 0.3039, 0.0945, 0.4496], ["H", "2i", 0.3223, 0.8685, 0.4095], ["H", "2i", 0.3707, 0.2676, 0.1323], ["H", "2i", 0.457, 0.8093, 0.6564], ["N", "2i", 0.317, 0.9333, 0.0451], ["S", "2i", 0.1091, 0.0568, 0.1912], ["S", "2i", 0.4605, 0.3804, 0.8904]], "relaxed_in": "r²SCAN+rVV10", "starting_structure": "a measured one from the Crystallography Open Database"}, "values": {"sites": {"C1": {"Vzz_1e21_V_per_m2": -2.56, "asymmetry": 0.47}, "C2": {"Vzz_1e21_V_per_m2": 3.08, "asymmetry": 0.1}, "C3": {"Vzz_1e21_V_per_m2": 2.59, "asymmetry": 0.15}, "C4": {"Vzz_1e21_V_per_m2": 2.88, "asymmetry": 0.13}, "C5": {"Vzz_1e21_V_per_m2": 3.18, "asymmetry": 0.06}, "C6": {"Vzz_1e21_V_per_m2": 2.79, "asymmetry": 0.17}, "C7": {"Vzz_1e21_V_per_m2": 2.52, "asymmetry": 0.27}, "C8": {"Vzz_1e21_V_per_m2": 2.48, "asymmetry": 0.35}, "C9": {"Vzz_1e21_V_per_m2": 3.1, "asymmetry": 0.07}, "C10": {"Vzz_1e21_V_per_m2": 2.51, "asymmetry": 0.43}, "C11": {"Vzz_1e21_V_per_m2": 2.87, "asymmetry": 0.11}, "C12": {"Vzz_1e21_V_per_m2": 2.39, "asymmetry": 0.43}, "C13": {"Vzz_1e21_V_per_m2": 2.48, "asymmetry": 0.18}, "C14": {"Vzz_1e21_V_per_m2": -2.59, "asymmetry": 0.28}, "C15": {"Vzz_1e21_V_per_m2": 2.21, "asymmetry": 0.47}, "C16": {"Vzz_1e21_V_per_m2": 2.94, "asymmetry": 0.16}, "H1": {"Vzz_1e21_V_per_m2": 2.85, "asymmetry": 0.06, "isotope": "2H", "quadrupole_coupling_size_MHz": 0.197, "highest_NQR_line_MHz": 0.151}, "H2": {"Vzz_1e21_V_per_m2": 2.89, "asymmetry": 0.07, "isotope": "2H", "quadrupole_coupling_size_MHz": 0.2, "highest_NQR_line_MHz": 0.154}, "H3": {"Vzz_1e21_V_per_m2": 2.86, "asymmetry": 0.06, "isotope": "2H", "quadrupole_coupling_size_MHz": 0.198, "highest_NQR_line_MHz": 0.151}, "H4": {"Vzz_1e21_V_per_m2": 2.65, "asymmetry": 0.03, "isotope": "2H", "quadrupole_coupling_size_MHz": 0.183, "highest_NQR_line_MHz": 0.138}, "H5": {"Vzz_1e21_V_per_m2": 2.75, "asymmetry": 0.02, "isotope": "2H", "quadrupole_coupling_size_MHz": 0.19, "highest_NQR_line_MHz": 0.144}, "H6": {"Vzz_1e21_V_per_m2": 2.87, "asymmetry": 0.06, "isotope": "2H", "quadrupole_coupling_size_MHz": 0.198, "highest_NQR_line_MHz": 0.152}, "H7": {"Vzz_1e21_V_per_m2": 2.89, "asymmetry": 0.09, "isotope": "2H", "quadrupole_coupling_size_MHz": 0.2, "highest_NQR_line_MHz": 0.154}, "H8": {"Vzz_1e21_V_per_m2": 2.83, "asymmetry": 0.06, "isotope": "2H", "quadrupole_coupling_size_MHz": 0.196, "highest_NQR_line_MHz": 0.15}, "H9": {"Vzz_1e21_V_per_m2": 2.88, "asymmetry": 0.08, "isotope": "2H", "quadrupole_coupling_size_MHz": 0.199, "highest_NQR_line_MHz": 0.153}, "H10": {"Vzz_1e21_V_per_m2": 2.7, "asymmetry": 0.02, "isotope": "2H", "quadrupole_coupling_size_MHz": 0.187, "highest_NQR_line_MHz": 0.141}, "H11": {"Vzz_1e21_V_per_m2": 2.87, "asymmetry": 0.06, "isotope": "2H", "quadrupole_coupling_size_MHz": 0.198, "highest_NQR_line_MHz": 0.151}, "H12": {"Vzz_1e21_V_per_m2": 2.89, "asymmetry": 0.06, "isotope": "2H", "quadrupole_coupling_size_MHz": 0.2, "highest_NQR_line_MHz": 0.153}, "H13": {"Vzz_1e21_V_per_m2": 2.75, "asymmetry": 0.06, "isotope": "2H", "quadrupole_coupling_size_MHz": 0.19, "highest_NQR_line_MHz": 0.146}, "H14": {"Vzz_1e21_V_per_m2": 2.86, "asymmetry": 0.05, "isotope": "2H", "quadrupole_coupling_size_MHz": 0.198, "highest_NQR_line_MHz": 0.151}, "N": {"Vzz_1e21_V_per_m2": -9.86, "asymmetry": 0.35, "Vzz_axis": "at 59° to its shortest bond (to C)", "isotope": "14N", "quadrupole_coupling_size_MHz": 4.87, "highest_NQR_line_MHz": 4.08}, "S1": {"Vzz_1e21_V_per_m2": -25.9, "asymmetry": 0.64, "isotope": "33S", "quadrupole_coupling_size_MHz": 43.5, "highest_NQR_line_MHz": 23.2}, "S2": {"Vzz_1e21_V_per_m2": -24.8, "asymmetry": 0.7, "isotope": "33S", "quadrupole_coupling_size_MHz": 41.6, "highest_NQR_line_MHz": 22.4}}}, "ground_state": {"method": "r²SCAN+rVV10", "program": "dft", "energy_above_hull_meV_per_atom": 180, "magnetic_order": "none"}, "notes_on_the_results": {"notes": ["By Löwdin's projections, N's p orbital along the axis of Vzz holds 1.61 electrons, and the two across it 1.14 each on average. These counts move charge from anions to cations, so they compare only between sites with like neighbours, and to about 0.03 electron. In our tests such counts followed large changes of a gradient, but not always those of about 10%."]}, "run_times": {"this_property": ["r²SCAN+rVV10 single point with electric field gradients (66 atoms, 72 k-points): 17 s on 16 vCPUs (AMD EPYC).", "r²SCAN+rVV10 single point (66 atoms, 72 k-points): 29 s on 16 vCPUs (AMD EPYC).", "Together these used 12 vCPU-minutes."]}}